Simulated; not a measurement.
{"formula": "Cu6AuSi", "space_group": "P-6m2", "property": "optical response and colour of a metal", "method": {"name": "r²SCAN", "program": "dft", "known_error": "In our tests on 21 metals, its reflectance near 633 nm missed the measured one by 4 percentage points in the median, but by 19 to 28 in copper, TiN and AuAl₂, and in an earlier test by 38 in VN."}, "notes": ["The spectrum is that of independent particles, without local fields or spin–orbit coupling. The free electrons' damping isn't calculated, but taken as 0.1 eV. The transitions between bands are smeared by 0.1 eV, and their lifetimes, which would smooth peaks and dips, are left out.", "A reflectance is a flat surface's at normal incidence, and the colour is that of its mirror reflection in daylight. They and ε are means over polarisations. The film is free-standing and has that mean ε, and the sunlight is AM1.5G. The sphere is far smaller than the wavelength, and a value for a range is a mean over photon energy.", "r²SCAN puts the filled d bands of Cu too high, so any transitions from them begin too low, in a true metal by some tenths of an eV.", "The lowest plasmon is taken as the first energy at which ε₁ rises through zero with an ε₂ under 2, or under 5 if that zero is sharp. The strongest peak of energy loss can lie far higher. Over 8 eV ε₁ often grazes zero, so the plasmon can be many eV wide, and another zero could have counted. Its energy hasn't been tested against measurement."], "values": {"unscreened_plasma_energy_of_free_electrons_eV": 5.99, "least_unscreened_plasma_energy_over_polarisations_eV": 5.38, "polarisation_of_plasmon_and_onset": "along c", "lowest_plasmon_eV": 11.87, "interband_onset_eV": null, "reflectance_percent": {"450 nm": 58, "550 nm": 68, "633 nm": 75, "650 nm": 76}, "permittivity_at_633_nm": {"ε1": -16, "ε2": 14}, "interband_ε2": {"0.5 eV": 100, "0.75 eV": 75, "1 eV": 54, "1.25 eV": 46, "1.5 eV": 27, "2 eV": 13, "3 eV": 10, "5 eV": 6.7}, "plasmonic_quality_−ε1/ε2_at_633_nm": 1.2, "colour_CIELAB": {"L*": 86, "a*": 1, "b*": 9, "C*": 9}, "sunlight_absorbed_by_an_opaque_piece_percent": 26, "daylight_through_a_10_nm_film_percent": 29, "width_of_hyperbolic_range_eV": 0.0, "absorption_of_a_small_sphere_in_water_um2_per_um3": {"400 to 700 nm": 19, "700 to 1350 nm": 2.5}, "mean_interband_ε2_from_800_to_2500_nm": 57}, "structure": {"cell": {"a": 5.21, "c": 4.22}, "sites": [["Cu", "3j", 0.4977, 0.5023, 0], ["Cu", "3k", 0.827, 0.173, 0.5], ["Au", "1a", 0, 0, 0], ["Si", "1d", "1/3", "2/3", 0.5]], "relaxed_in": "r²SCAN", "starting_structure": "a calculated one from the Alexandria database"}, "ground_state": {"method": "r²SCAN", "program": "dft", "energy_above_hull_meV_per_atom": 40, "magnetic_order": "none"}, "notes_on_the_results": {"notes": ["The free electrons' plasma energy is 5.99 eV (5.4 across c and 7.1 along c). The plasmon is given for light polarised along c, where the crystal conducts best. With the transitions between bands, the lowest plasmon lies at 11.87 eV, where that polarisation's ε₁ rises through zero and ε₂, with the free electrons' part, is 1.9.", "Up to 8 eV, the mean ε₂ of the transitions between bands has a local peak of 7.2 at 4.4 eV. For light polarised along c, the ε₂ of the transitions between bands is already over 1 at 0.3 eV, the lowest energy that is looked at, so no onset is given. A clear window, in which it stays under 1 just above the plasmon, is looked for only where the plasmon lies under 5 eV.", "At 633 nm, depending on the polarisation, it reflects 76% across c and 73% along c, a contrast of 3 points.", "Between 0.5 and 5 eV, a small sphere of it in water absorbs with its most prominent peak at 3.74 eV, where its cross-section for each volume is 67 μm² per μm³ and ε is −3.4 + 5.3i for the polarisation that absorbs most. The sphere's plasmon needs ε₁ near −3.5 and a small ε₂.", "From 4.11 eV to 4.20 eV, ε₁ is negative for one polarisation and positive for another. But to count as hyperbolic it has to be larger in size than ε₂ in both, and no such range is 0.05 eV wide. Within that stretch it comes nearest at 4.16 eV, where ε is 0.14 + 7.0i across c and −0.74 + 5.4i along c."]}, "run_times": {"this_property": ["r²SCAN single point with independent-particle optics (8 atoms, 810 k-points, 103 bands, k·p interpolation between the k-points): 79 s on 4 vCPUs (Intel Xeon)."]}}